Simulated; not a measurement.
{"formula": "Sr8Ag3Au2", "space_group": "Cmmm", "property": "plasma frequency and Fermi velocity", "method": {"name": "r²SCAN", "program": "The DFT code and BoltzTraP2 26.3.1", "known_error": "In our tests on 28 metals, its plasma frequencies missed the measured ones by 13% in the median and were mostly too high, most of all in the magnets Fe and FeSn, at 1.7 and 2.6 times the measured."}, "notes": ["BoltzTraP2 interpolated the bands from 230 irreducible k-points. The sums over the Fermi surface are at 300 K, without spin–orbit coupling. The plasma frequency is Drude's, unscreened. All electrons are taken to have one mean free path λ, which isn't calculated. Correlations that make electrons heavier are left out."], "structure": {"cell": {"a": 10.908, "b": 15.411, "c": 5.46}, "sites": [["Sr", "4i", 0, 0.1264, 0], ["Sr", "4i", 0, 0.374, 0], ["Sr", "8q", 0.2484, 0.3738, 0.5], ["Ag", "2c", 0.5, 0, 0.5], ["Ag", "4g", 0.2505, 0, 0], ["Au", "4j", 0, 0.2476, 0.5]], "relaxed_in": "r²SCAN", "starting_structure": "a calculated one from the Alexandria database"}, "values": {"plasma_frequency_eV": 2.58, "rms_fermi_velocity_1e5_m_per_s": 3.28, "resistivity_times_mean_free_path_1e-16_ohm_m2": 27.2, "lowest_plasma_frequency_eV": 2.02, "highest_plasma_frequency_eV": 3.11, "resistivity_times_mean_free_path_along_best_axis_1e-16_ohm_m2": 19.1, "resistivity_times_mean_free_path_along_worst_axis_1e-16_ohm_m2": 41.4}, "ground_state": {"method": "r²SCAN", "program": "dft", "energy_above_hull_meV_per_atom": 79, "magnetic_order": "none"}, "notes_on_the_results": {"notes": ["The plasma frequency is 3.11 eV along b, 2.48 along a and 2.02 along c, with a root mean square of 2.58. On their own k-mesh, these sums have 0.83 states per eV and atom at the Fermi level.", "The resistivity times λ is 19.1 × 10⁻¹⁶ Ω m² along b, 29.4 along a and 41.4 along c, with a harmonic mean of 27.2."]}, "run_times": {"this_property": ["r²SCAN single point with band energies, 5 runs (13 atoms, 120 k-points): from 20 s (bands at 42 k-points) to 58 s (bands at 320 k-points) on 16 vCPUs (Intel Xeon), summing to 2.8 min.", "BoltzTraP2, band interpolation and Boltzmann transport, 3 runs (13 atoms): from 3 s (8 bands, 42 irreducible k-points) to 3 s (9 bands, 230 irreducible k-points) on 4 vCPUs (AMD EPYC), summing to 9 s.", "Together these used 46 vCPU-minutes."]}}